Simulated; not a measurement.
{"formula": "PbIn2Te2Se2", "space_group": "Cccm", "property": "Bader charges", "method": {"name": "r²SCAN+rVV10, with Bader's analysis of the density", "program": "our DFT code", "known_error": "In our tests on over 100 crystals, our DFT code's and VASP's mean charges of an element differed by 0.01 e in the median, and by about 0.3 e at most, in perchlorates, where our DFT code's match a calculation with all the electrons."}, "notes": ["A Bader charge is not an oxidation state: in a salt it's usually smaller, and in an alloy it also counts how the atoms share the space.", "Our own script averages the atoms' charges, and gives any maximum of the density on a bond between two like atoms of a non-metal or metalloid to those atoms.", "The values leave out spin–orbit coupling.", "The remaining notes are on the crystal's structure and ground state.", "Without spin–orbit coupling, the gap in r²SCAN+rVV10 of a compound of Pb, Bi or Po can be far wider than the real one, as it is in PbTe and Bi₂Te₃.", "With spin–orbit coupling a gap in r²SCAN+rVV10 is usually too narrow, so it needn't be nearer the real one than the gap without."], "values": {"mean_charges_e": {"Pb": 0.96, "In": 0.98, "Te": -0.62, "Se": -0.84}, "mean_basin_volumes_Å3": {"Pb": 27.0, "In": 20.8, "Te": 40.4, "Se": 33.8}}, "structure": {"cell": {"a": 7.011, "b": 10.977, "c": 11.46}, "sites": [["Pb", "4a", 0, 0, 0.25], ["In", "8l", 0.0075, 0.2751, 0], ["Te", "8k", 0.25, 0.25, 0.3136], ["Se", "8l", 0.214, 0.0706, 0]], "relaxed_in": "r²SCAN+rVV10", "starting_structure": "a calculated one, made by putting other elements into a structure from the Materials Project or the Crystallography Open Database and relaxing it with the learned potential PET-OMat"}, "ground_state": {"method": "r²SCAN+rVV10", "program": "our DFT code", "energy_above_hull_meV_per_atom": 28, "magnetic_order": "none"}, "run_times": {"this_property": ["Our DFT code, r²SCAN+rVV10 single point with Bader charges (14 atoms, 108 k-points): 15 s on 16 vCPUs (Intel Xeon)."]}}